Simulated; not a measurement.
{"formula": "Ca5Cu2Sn5", "space_group": "Immm", "property": "relaxed structure and formation energy", "method": {"name": "r²SCAN", "program": "dft", "known_error": "On alloys and other crystals with few anions or none in our tests, it missed measured formation enthalpies by 0.05 eV per atom and volumes by 1.5% on average. Its competing phases and elements may have used any of our builds. Put on one zero, their energies agreed within 0.13 meV per atom in nine of ten, but about one magnetic run in fifty ended in another state."}, "notes": ["The values with spin–orbit coupling rest on a further run, with no atom moved. All the others leave it out.", "The hull is built from a list of measured and predicted phases of these elements, in the same method. Most of those were relaxed by a learned potential and then loosely by DFT, which in a few left the potential's cell as it was.", "In our tests the cohesive energies of 22 transition metals missed by 0.4 eV per atom on average, and a compound carries its elements' errors in proportion.", "The states at the Fermi level are averaged over about 0.1 eV.", "A label such as Ca1 counts that element's sites, in the structure's order.", "The formation energy is relative to fcc Ca, fcc Cu and grey Sn.", "Our list of phases has no other structure of this formula, so none was compared.", "r²SCAN puts grey tin, the reference for Sn, about 0.1 eV per atom too far below white tin, the metal (against the real difference in Mehl et al., arXiv:2010.07168). So a metal's formation energy can be about 0.1 eV too high for each Sn atom, as our fit to measured intermetallics also finds, with a wide scatter. That changes its energy above the hull only where elemental Sn is a competing phase."], "structure": {"cell": {"a": 4.742, "b": 9.986, "c": 12.946}, "sites": [["Ca", "2a", 0, 0, 0], ["Ca", "8l", 0, 0.3117, 0.1463], ["Cu", "4j", 0.5, 0, 0.1576], ["Sn", "2c", 0.5, 0.5, 0], ["Sn", "4h", 0, 0.3088, 0.5], ["Sn", "4i", 0, 0, 0.2542]], "relaxed_in": "r²SCAN", "before_relaxation": {"source": "a calculated one from the Alexandria database", "space_group": "C2/m", "cell": {"a": 16.395, "b": 4.779, "c": 10.061, "beta": 127.49}, "sites": [["Ca", "2a", 0, 0, 0], ["Ca", "4i", 0.1427, 0, 0.4508], ["Ca", "4i", 0.151, 0, 0.8353], ["Cu", "4i", 0.3424, 0, 0.8242], ["Sn", "2d", 0, 0.5, 0.5], ["Sn", "4i", 0.2545, 0, 0.2558], ["Sn", "4i", 0.4913, 0, 0.1832]]}}, "values": {"formation_energy_eV_per_atom": -0.554, "energy_above_hull_meV_per_atom": 72, "cohesive_energy_eV_per_atom": 3.43, "band_gap_eV": 0.0, "states_at_fermi_level_per_eV_per_atom": 0.41, "unenhanced_sommerfeld_coefficient_mJ_per_K2_per_mol_of_atoms": 0.96, "density_g_per_cm3": 4.99, "volume_Å3_per_atom": 25.55, "magnetic_order": "none", "formation_energy_with_spin_orbit_eV_per_atom": -0.555, "band_gap_with_spin_orbit_eV": 0.0, "states_at_fermi_level_with_spin_orbit_per_eV_per_atom": 0.39, "dimensions_of_bonding": 3, "is_polar": false, "nearest_neighbours_Å": {"Cu–Sn": 2.68, "Ca–Sn": 3.04, "Sn–Sn": 3.08, "Ca–Cu": 3.13}, "neighbours": {"Ca1": "6 Sn (4 at 3.04 and 2 at 3.29 Å), 4 Cu at 3.13 Å and 4 Ca at 3.64 Å", "Ca2": "1 Cu at 3.16 Å, 7 Sn at 3.26 to 3.57 Å and 5 Ca (1 at 3.64, 1 at 3.76 and 3 at 3.79 Å)", "Cu": "4 Sn (2 at 2.68 and 2 at 2.80 Å) and 4 Ca (2 at 3.13 and 2 at 3.16 Å)", "Sn1": "4 Sn (2 at 3.08 and 2 at 3.18 Å) and 8 Ca at 3.57 Å", "Sn2": "2 Cu at 2.80 Å, 6 Ca (2 at 3.04 and 4 at 3.26 Å) and 1 Sn at 3.08 Å", "Sn3": "2 Cu at 2.68 Å (124° apart), 1 Sn at 3.18 Å and 7 Ca (5 at 3.29 and 2 at 3.41 Å)"}, "lowest_mixture_of_other_formulas": [{"formula": "Ca3CuSn3", "space_group": "C2/m", "share_of_atoms": 0.972, "formation_energy_eV_per_atom": -0.644, "structure_is_from": "Alexandria"}, {"formula": "Cu", "share_of_atoms": 0.028}], "energy_above_that_mixture_meV_per_atom": 72}, "notes_on_the_results": {"notes": ["DFT reaches this structure both by itself and after a learned potential has taken the relaxation's first steps. No distortion of lower symmetry was looked for, except any that an order of spins or orbitals brings, so the crystal may be unstable against one.", "The crystal's relaxation began in space group C2/m with 12 atoms in the primitive cell, and ended within 0.03 Å of the higher symmetry of space group Immm.", "No moments survive from a start with parallel spins."]}, "run_times": {"relaxation_and_ground_state": ["The learned potential PET-MAD, first guess at the structure, which DFT may not use (12 atoms): 13 s on 4 vCPUs (Intel Xeon).", "r²SCAN single point, 3 runs (12 atoms): from 14 s (135 k-points, light settings) to 27 s (40 k-points, spin-polarised) on 4 vCPUs (Intel Xeon), summing to 64 s.", "r²SCAN single point (12 atoms, 135 k-points, spin-polarised, light settings): 11 s on 16 vCPUs (Intel Xeon).", "r²SCAN relaxation, 6 runs (12 atoms): from 6 s (135 k-points, 2 steps) to 24 s (135 k-points, 7 steps) on 16 vCPUs, summing to 97 s.", "r²SCAN single point with band energies (12 atoms, 135 k-points, bands at 218 k-points): 22 s on 16 vCPUs (Intel Xeon).", "r²SCAN single point with density of states (12 atoms, 81 k-points, 648-point k-mesh for the density of states): 15 s on 16 vCPUs (Intel Xeon).", "r²SCAN+SOC single point with density of states (12 atoms, 81 k-points, 648-point k-mesh for the density of states): 50 s on 16 vCPUs (AMD EPYC).", "Together these used 57 vCPU-minutes."]}}